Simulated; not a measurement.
{"formula": "La4FeSn8", "space_group": "Pmm2", "property": "Mössbauer parameters", "of": {"nucleus": "119Sn"}, "method": {"name": "r²SCAN", "program": "dft", "known_error": "In our tests its isomer shifts missed 27 measured ones by 0.12 mm/s on average, and its splittings were typically a quarter off, and too large for tin(II)."}, "notes": ["The parameters are for atoms at rest. Velocities are for the γ ray of 23.87 keV. The splitting has the sign of eQVzz, for the excited level's tabulated quadrupole moment Q of −132 mb (Stone, IAEA, INDC(NDS)-0833, 2021). A site's number counts its element's sites in the structure's order.", "The hyperfine field rests on the calculated magnetic order, leaves out its orbital and dipolar parts, and isn't given as a value. At Sb in Pd₂MnSb it was 15% too large (Phys. Rev. C 13, OSTI 7362589).", "The isomer shift is against CaSnO₃ or SnO₂, from the density at the nucleus by a straight line that is fitted to the measured shifts of 27 sites. How well it ranks similar crystals hasn't been tested.", "Spin–orbit coupling is left out, which can move the gradients at and beside Sn. In our tests it moved some heavy elements' by next to nothing, and Bi's in Bi₂Se₃ by over half.", "The gradients are those of the magnetic state, whose order, uneven filling of the orbitals or slight distortion can give a site a gradient or an asymmetry that the structure's symmetry forbids.", "The remaining notes are on the crystal's structure and ground state.", "r²SCAN puts the magnetic metals Cr, Fe and Co too low in energy beside many of their compounds, so one that has been made can seem unstable, most of all where that element is among its competing phases.", "r²SCAN can give a metal moments that are too large, or that the real one lacks, and can choose the wrong order."], "structure": {"cell": {"a": 4.504, "b": 4.633, "c": 17.727}, "sites": [["La", "1a", 0, 0, 0], ["La", "1b", 0, 0.5, 0.4984], ["La", "1c", 0.5, 0, 0.2067], ["La", "1d", 0.5, 0.5, 0.7074], ["Fe", "1a", 0, 0, 0.7918], ["Sn", "1a", 0, 0, 0.3559], ["Sn", "1a", 0, 0, 0.6467], ["Sn", "1b", 0, 0.5, 0.1595], ["Sn", "1b", 0, 0.5, 0.8605], ["Sn", "1c", 0.5, 0, 0.5387], ["Sn", "1c", 0.5, 0, 0.8624], ["Sn", "1d", 0.5, 0.5, 0.0512], ["Sn", "1d", 0.5, 0.5, 0.349]], "relaxed_in": "r²SCAN", "starting_structure": "a calculated one from the Alexandria database"}, "values": {"sites": {"Sn1": {"isomer_shift_mm_per_s": 2.27, "quadrupole_splitting_mm_per_s": 1.71, "Vzz_1e21_V_per_m2": -20.6, "asymmetry": 0.08, "Vzz_axis": "along c", "contact_hyperfine_field_T": null}, "Sn2": {"isomer_shift_mm_per_s": 1.87, "quadrupole_splitting_mm_per_s": 0.75, "Vzz_1e21_V_per_m2": -8.27, "asymmetry": 0.79, "Vzz_axis": "along b", "contact_hyperfine_field_T": null}, "Sn3": {"isomer_shift_mm_per_s": 2.22, "quadrupole_splitting_mm_per_s": 1.61, "Vzz_1e21_V_per_m2": -18.2, "asymmetry": 0.65, "Vzz_axis": "along b", "contact_hyperfine_field_T": null}, "Sn4": {"isomer_shift_mm_per_s": 2.04, "quadrupole_splitting_mm_per_s": -1.93, "Vzz_1e21_V_per_m2": 22.3, "asymmetry": 0.5, "Vzz_axis": "along a", "contact_hyperfine_field_T": null}, "Sn5": {"isomer_shift_mm_per_s": 2.3, "quadrupole_splitting_mm_per_s": 1.96, "Vzz_1e21_V_per_m2": -22.6, "asymmetry": 0.51, "Vzz_axis": "along b", "contact_hyperfine_field_T": null}, "Sn6": {"isomer_shift_mm_per_s": 2.05, "quadrupole_splitting_mm_per_s": -2.23, "Vzz_1e21_V_per_m2": 26.3, "asymmetry": 0.36, "Vzz_axis": "along b", "contact_hyperfine_field_T": null}, "Sn7": {"isomer_shift_mm_per_s": 2.15, "quadrupole_splitting_mm_per_s": 1.44, "Vzz_1e21_V_per_m2": -16.2, "asymmetry": 0.66, "Vzz_axis": "along b", "contact_hyperfine_field_T": null}, "Sn8": {"isomer_shift_mm_per_s": 2.27, "quadrupole_splitting_mm_per_s": 1.88, "Vzz_1e21_V_per_m2": -22.7, "asymmetry": 0.07, "Vzz_axis": "along c", "contact_hyperfine_field_T": null}}, "mean_isomer_shift_mm_per_s": 2.15}, "ground_state": {"method": "r²SCAN", "program": "dft", "energy_above_hull_meV_per_atom": 39, "magnetic_order": "antiferromagnetic"}, "notes_on_the_results": {"notes": ["At Sn1 the calculation gives a contact hyperfine field of size 0.1 T.", "At Sn2 the calculation gives a contact hyperfine field of size 2.3 T.", "At Sn3 the calculation gives a contact hyperfine field of size 3.2 T.", "At Sn4 the calculation gives a contact hyperfine field of size 1.7 T.", "At Sn5 the calculation gives a contact hyperfine field of zero.", "At Sn6 the calculation gives a contact hyperfine field of zero.", "At Sn7 the calculation gives a contact hyperfine field of zero.", "At Sn8 the calculation gives a contact hyperfine field of zero.", "By Löwdin's projections, Sn5's valence shell holds 1.45 s and 2.68 p electrons, of which the p orbital along the axis of Vzz holds 1.09 electrons, and the two across it 0.79 each on average; Sn6's valence shell holds 1.44 s and 2.83 p electrons, of which the p orbital along the axis of Vzz holds 0.76 electrons, and the two across it 1.03 each on average; Sn8's valence shell holds 1.49 s and 2.60 p electrons, of which the p orbital along the axis of Vzz holds 1.05 electrons, and the two across it 0.78 each on average. These counts move charge from anions to cations, so they compare only between sites with like neighbours, and to about 0.03 electron. In our tests such counts followed large changes of a gradient, but not always those of about 10%. In a few test crystals an s electron was worth about +3.6 mm/s of shift, and a p electron −0.4."]}, "run_times": {"this_property": ["r²SCAN single point with electric field gradients, 2 runs (26 atoms, spin-polarised): 98 s (80 k-points) and 3.6 min (128 k-points) on 16 vCPUs.", "r²SCAN single point (26 atoms, 112 k-points, spin-polarised): 2.5 min on 16 vCPUs (AMD EPYC).", "Together these used 2.1 vCPU-hours."]}}